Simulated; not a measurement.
{"title": "A matched pair for the selective deposition of Ru: Ru(tmm)(CO)₃, with PhNMe₂ as the inhibitor, on Ru(0001) and on SiO₂", "precursor": "Ru(tmm)(CO)₃ [tricarbonyl(trimethylenemethane)ruthenium]", "inhibitor": "PhNMe₂ [N,N-dimethylaniline]", "co-reactant": "H₂ [hydrogen]", "series": ["Selective deposition: Ru(tmm)(CO)₃ [tricarbonyl(trimethylenemethane)ruthenium], after each inhibitor, on two surfaces. The first is bare Ru(0001), and the second is amorphous SiO₂ with 4.1 OH per nm²"], "method": "Plane-wave PAW DFT, on periodic slabs. Learned potentials quenched any glass and proposed the poses and paths, and r²SCAN+rVV10 refined the lowest, so it gives the structures, bond lengths and charges. The other functionals' energies are single points on those structures, with hybrids only where the slab has a gap. A lower pose or path may exist, and only a few sorts of first reaction were searched. On a layer those were up to three sorts at what is left of the surface, and one attack on the inhibitor.", "known_errors": "Such calculations failed our test of whether they predict a measured selectivity. A kinetic rule, which we fixed beforehand, turned their energies into a call of growth on one surface, on the other, or with no selectivity. It was right for 22 of 50 published cases (44%), where always saying “no selectivity” is right for 25. Of the 25 selective cases it got 6 and had 3 backwards, and it called 9 of the other 25 selective. Where all the functionals agreed it was right for 19 of 38. On 24 further cases it got 11, as does that same guess. This tests the slabs, the energies and that rule together, and says nothing of any one energy's accuracy. The simpler comparisons of rates that are given here weren't tested themselves, and neither they nor the methods' agreement should be read as a forecast of whether or where a film grows. Each surface is one small, ideal patch, which is taken to stay as it is. A rate is that of the most reactive site that was found, however scarce, so a face with few such sites can seem as reactive as one with many. Steps, grain boundaries, dirt, later reactions, the precursor's decomposition in the gas and the growth of nuclei are left out, so a ratio of first steps' rates isn't a film's selectivity. This method's transition states missed our check against measurements: r²SCAN+rVV10 put 18 of 19, mostly of small molecules on silicon and metals, lower against the gas than experiments do, and was off by 0.38 eV on average (76% of their mean size, or 3.7 decades in a rate at 250 °C), and rev-vdW-DF2 by 0.30 eV (59%). A second check judged r²SCAN+rVV10's mean errors by pass marks that we fixed beforehand. Its measurements are mostly of small molecules, and its desorptions mostly of weakly bound ones, near 200 K. The 55 free-energy barriers to desorption from metals were 22% off, mostly too high, which passes, but is no better than guessing one value for all (rev-vdW-DF2 was 30% off, mostly too low, and misses). Without Au and Ag r²SCAN+rVV10's error is 32%, which would miss. The 31 on bare oxides and graphite were 18% off, which passes (rev-vdW-DF2 was 29% off, and misses). The 20 prefactors of desorption were 1.5 decades off, mostly too high, which only just passes, but is no better than guessing one value for all. The 16 free-energy barriers to a first reaction on metals were 26% off, mostly too low, which misses (rev-vdW-DF2 was 26% off, mostly too low, and misses). The 14 free-energy barriers to a layer's decomposition on metals were 51% off, mostly too high, which misses, and is no better than guessing one value for all (rev-vdW-DF2 was 50% off, and misses). The worst was four times too high, in a perfect layer that left its fragments no free site, and 3 more layers gave no value. The 10 chances that a precursor reacts at a collision were 4.2 decades off, too high in 8, which misses, and is no better than guessing one value for all (rev-vdW-DF2 was 4.0 decades off, too high in 8, and misses). About half of those references are our estimates from the dose that saturates a face, whereas the calculation is for its best site. The 12 chances that H₂ or CH₄ reacts at a collision with a metal were 1.6 decades off, too high in 12, which passes (rev-vdW-DF2 was 1.0 decades off, too high in 10, and passes). The 43 full layers' densities were 27% off, which misses. On metals the outcome was right for 42 of 43 molecules that react on heating, and 18 of 27 that leave whole, which misses. Another 5 of its slowest cases hadn't ended. No rate was checked for a precursor of Mo, Ru or Hf, on a native oxide, or for any precursor on a layer. The SiO₂ slab isn't in its lowest form. The values here count from the slab as it was prepared, unless they say otherwise.", "definitions": "Energies are electronic ones, in eV, with no zero-point term. A binding energy, a top and a reaction energy count from the surface and the molecule apart, and are negative where they lie lower. A reaction's top is its highest saddle, or what stands in for one, and its products may lie higher still. Its barrier is that top above the whole molecule's bound state, as it's given. No barrier was searched between that state and the gas or a path's start, so the desorption barrier is taken as the binding's size. A reaction's values are those of the site where its path was followed, and its product may lie lower at another. A table of the fastest reaction's rates takes each method's own fastest at each temperature. But on a layer each reaction's way in from the gas was followed too, and gives the top where it's the harder step. A layer's loss counts from the intact layer, with any co-reactant apart. It's that of one of the better-held molecules, so a weaker one may go sooner, and the last ones later. A method that has no value for it is given r²SCAN+rVV10's in the fates. Those and the uptakes are a freshly dosed layer's, before any co-reactant. A star marks what is bound to the surface, and ·H a molecule or ligand that has taken up a hydrogen.", "rates": {"about": "Rates are by transition-state theory, from each named method's energies on r²SCAN+rVV10's structures, with a value for each temperature. The spread is the range of the methods' logarithms. rev-vdW-DF2 and optB88-vdW are close kin, so their agreement shows little. Gases are ideal, with their translation, rigid rotation, symmetry number and spin. Calculated vibrations are r²SCAN+rVV10's harmonic ones, of the whole molecule and of the surface's light atoms that it engages. A small imaginary one counts as real, and any under 50 cm⁻¹ is raised to that. Estimated vibrations come from a rule of ours, which turns a gas's rigid motions into soft vibrations and is fitted to calculated ones, so their prefactors are only typical ones. On 919 calculated states, most of them outside that fit, it misses the free energy's thermal part by 12% on average (about 13-fold in a rate at 280 °C), and by far more with bulky ligands, so it's shifted to match a like calculated state where there is one. For a bulky precursor that is bonded or reacting on an insulator's layer, that shift instead comes from fits of ours to how tightly its structure is held, made on about 4,000 calculated states. With each face left out in turn, they miss those states' thermal part by 5% on average (about threefold in a rate at 250 °C). They're less sure in the most crowded states, and at a top that is no saddle. On a conductor's layer the same fits are used, and are less sure, since they were made on insulators. They're corrected there by half of their mean miss on the clean face, for that precursor or else for others. Every site is taken to cover 0.2 nm², to match the calculated one, to ignore its neighbours and to trap each molecule that strikes it while it's empty. Desorption follows from that by detailed balance. “At once” marks a constant over kT/h, about 10¹³ s⁻¹, where this theory fails and no spread is given. A reaction's rate is how fast an unreacted site is converted for good, if that were its only reaction. A product can fall back until its by-product leaves, or until a further step uses it up, which is assumed to take a second. Only the time that a site spends unreacted is counted, so a rate can exceed that step's. A reaction with no barrier, whose product lies below the bound molecule, is taken straight from the gas, with no wait as that molecule, so its rate is an upper limit. A layer's group that leaves as a molecule counts as lost only once it's in the gas. An H atom that splits off an arriving molecule on a metal is assumed not to return. The rate includes the wait for a molecule, so it can't exceed the collisions, and methods that all reach that limit may still differ on the barrier. Tunnelling, other conformers and a weakly bound molecule's free gliding are left out, so the spread isn't the whole error. These are single steps on an ideal face, and not rates of growth.", "celsius": [150, 250, 350], "pressures_Pa": {"precursor": 10, "inhibitor": 100, "co-reactant": 100}}, "surfaces": {"Ru(0001)": {"is": "bare Ru(0001)", "work_function_eV": {"r²SCAN+rVV10": 5.15}}, "SiO₂": {"is": "amorphous SiO₂ with 4.1 OH per nm²", "note": "This is one patch of 1.5 nm² of one glass, whose sites differ from each other and from other patches'. It has strained small rings, and hollows about 5 Å deep.", "its_form_here": "These are the values of another form of the surface, 0.02 eV below the prepared one in r²SCAN+rVV10, to which it relaxed once a molecule was taken off.", "slab's_band_edges_from_the_vacuum_eV": {"r²SCAN+rVV10": {"highest_filled": -7.92, "lowest_empty": -1.73}, "HSE06-D3(BJ)": {"highest_filled": -8.86, "lowest_empty": -1.55}}}}, "precursor_on_the_clean_surfaces": {"Ru(0001)": {"cell": "1.01 nm², 64 atoms before the gas, 3×3 k-points and 540 eV", "doubts": ["Some of these results are doubtful; see the notes after them."], "whole_molecule": {"shortest_distances_Å": {"its C to the face's Ru": 2.0, "its Ru to the face's Ru": 2.66, "its O to the face's Ru": 2.19}, "its_most_stretched_bond": "Ru–C, by 61%", "bader_charge_of_the_bound_molecule_e": -1.39, "binding_energy_eV": {"r²SCAN+rVV10": -4.17, "rev-vdW-DF2": -3.54, "optB88-vdW": -3.2, "spread": "0.97 eV (23%)"}, "vibrations": "calculated", "desorption": {"log10_prefactor_per_second_at_250_C": 18.9, "log10_rate_constant_per_second": {"r²SCAN+rVV10": [-32.3, -22.5, -15.8], "rev-vdW-DF2": [-24.7, -16.3, -10.7], "optB88-vdW": [-20.7, -13.1, -8.0], "spread": [11.6, 9.4, 7.8]}}}, "fastest_reaction_by_r²SCAN+rVV10_at_250_C": {"equation": "Ru(tmm)(CO)₃ → C₇H₅O₃Ru* + H*, by C–H scission", "doubts": ["Its top is the highest structure on the lowest way through all that DFT's search calculated, and may be no true saddle.", "Some of these results are doubtful; see the notes after them."], "sort": "scission of one of its C–H bonds", "lengths_at_its_top_Å": {"C–H, parting": 1.57}, "bader_charge_of_the_gas's_atoms_at_its_end_e": -1.74, "reaction_energy_eV": {"r²SCAN+rVV10": -4.55, "rev-vdW-DF2": -3.88, "optB88-vdW": -3.49, "spread": "1.06 eV (23%)"}, "vibrations": "calculated", "log10_prefactor_per_second_at_250_C": 13.1, "notes_on_the_results": {"doubts": ["An approximate top stands in for its transition state, so its rate is rough."]}}, "other_reactions": [{"equation": "Ru(tmm)(CO)₃ → Ru(tmm)(CO)₂* + CO*", "doubts": ["Some of these results are doubtful; see the notes after them."], "r²SCAN+rVV10": {"reaction_energy_eV": -4.26}, "notes_on_the_results": {"doubts": ["At 250 °C its product mostly falls back.", "Its top has no imaginary vibration among the atoms that were moved, so it's very flat, or needs more of the face to move.", "Its reaction energy is that of a lower form of the product, to which no way was calculated."]}}], "notes_on_the_results": {"doubts": ["The bound molecule has a bond far longer than in the gas (Ru–C, by 61%), so it's only loosely called whole. Its binding, and the barriers that count from it, are those of a molecule that has already opened or partly come apart."]}}, "SiO₂": {"whole_molecule": {"shortest_distances_Å": {"its O to the face's H": 2.04}, "bader_charge_of_the_bound_molecule_e": 0.04, "binding_energy_eV": {"r²SCAN+rVV10": -0.86, "rev-vdW-DF2": -0.73, "optB88-vdW": -1.06, "HSE06-D3(BJ)": -0.93, "ωB97M-V": -0.89, "spread": "0.33 eV (38%)"}, "vibrations": "calculated", "desorption": {"log10_prefactor_per_second_at_250_C": 17.6, "log10_rate_constant_per_second": {"r²SCAN+rVV10": [8.8, 10.5, 11.6], "rev-vdW-DF2": [10.3, 11.7, 12.7], "optB88-vdW": [6.3, 8.5, 9.9], "HSE06-D3(BJ)": [7.9, 9.8, 11.0], "ωB97M-V": [8.4, 10.2, 11.4], "spread": [4.0, 3.2, 2.8]}}}, "fastest_reaction_by_r²SCAN+rVV10_at_250_C": {"equation": "O–H* + Ru(tmm)(CO)₃ → O–Ru(CO)₃(tmm·H)*", "doubts": ["Some of these results are doubtful; see the notes after them."], "sort": "addition of the face's O–H to its tmm ligand and its Ru", "lengths_at_its_top_Å": {"O–H, parting": 1.51, "H–C, forming": 1.3, "Ru–O, forming": 3.41}, "bader_charge_of_the_gas's_atoms_at_its_end_e": 0.73, "reaction_energy_eV": {"r²SCAN+rVV10": -1.23, "rev-vdW-DF2": -1.05, "optB88-vdW": -1.39, "HSE06-D3(BJ)": -1.19, "ωB97M-V": -1.33, "spread": "0.34 eV (28%)"}, "vibrations": "calculated", "log10_prefactor_per_second_at_250_C": 12.0, "notes_on_the_results": {"doubts": ["By r²SCAN+rVV10 at 250 °C its product mostly falls back, so its rate rests on the assumed further step, and would be higher if that is quicker.", "Its reaction energy is that of a lower form of the product, to which no way was calculated."]}}, "other_reactions": [{"equation": "Ru(tmm)(CO)₃ → Ru(tmm)(CO)₂* + CO", "doubts": ["Some of these results are doubtful; see the notes after them."], "r²SCAN+rVV10": {"reaction_energy_with_the_by_product_in_the_gas_eV": 0.93}, "notes_on_the_results": {"doubts": ["Its saddle is very loose, or another motion's."]}}]}}, "inhibitor_on_the_clean_surfaces": {"Ru(0001)": {"cell": "1.01 nm², 64 atoms before the gas, 3×3 k-points and 510 eV", "whole_molecule": {"shortest_distances_Å": {"its C to the face's Ru": 2.15, "its N to the face's Ru": 2.27}, "its_most_stretched_bond": "C–C, by 4%", "bader_charge_of_the_bound_molecule_e": -0.35, "binding_energy_eV": {"r²SCAN+rVV10": -3.63, "rev-vdW-DF2": -3.11, "optB88-vdW": -2.86, "spread": "0.77 eV (21%)"}, "vibrations": "calculated", "desorption": {"log10_prefactor_per_second_at_250_C": 20.0, "log10_rate_constant_per_second": {"r²SCAN+rVV10": [-23.2, -14.9, -9.3], "rev-vdW-DF2": [-17.1, -9.9, -5.2], "optB88-vdW": [-14.1, -7.5, -3.1], "spread": [9.1, 7.4, 6.2]}}}, "fastest_reaction_by_r²SCAN+rVV10_at_250_C": {"equation": "PhNMe₂ → C₈H₁₀N* + H*, by C–H scission", "doubts": ["Some of these results are doubtful; see the notes after them."], "sort": "scission of one of its C–H bonds", "lengths_at_its_top_Å": {"C–H, parting": 1.44}, "bader_charge_of_the_gas's_atoms_at_its_end_e": -0.87, "reaction_energy_eV": {"r²SCAN+rVV10": -3.85, "rev-vdW-DF2": -3.3, "optB88-vdW": -2.95, "spread": "0.90 eV (23%)"}, "vibrations": "calculated", "log10_prefactor_per_second_at_250_C": 12.9, "notes_on_the_results": {"doubts": ["By r²SCAN+rVV10 at 250 °C its H could return within a second, so its rate holds only if that H is carried off."]}}}}, "inhibitor_layers": {"Ru(0001)": {"form": "a layer of C₈H₁₀N from PhNMe₂, held by C–Ru and N–Ru bonds (PhNMe₂ → C₈H₁₀N* + ½ H₂)", "molecules_in_the_cell": 3, "molecules_per_nm2": 1.9, "height_Å": 4.2, "bonds_to_the_face": {"N–Ru": {"for_each_molecule": 1.0, "mean_Å": 2.25}, "C–Ru": {"for_each_molecule": 7.0, "mean_Å": 2.24}}, "share_of_the_face_hidden_from_above": 0.9, "widest_opening_from_above_Å": 1.9, "widest_opening_with_one_missing_Å": 6.9, "energy_of_adding_the_first_eV": {"r²SCAN+rVV10": -3.36, "rev-vdW-DF2": -2.94, "optB88-vdW": -2.65, "spread": "0.71 eV (21%)"}, "loss_by_H₂": {"equation": "C₈H₁₀N* + H₂ → PhNMe₂ + H*", "doubts": ["Some of these results are doubtful; see the notes after them."], "note": "In r²SCAN+rVV10 its top is crossed far faster than this, and the rate is set by the escape of what leaves.", "reaction_energy_with_the_by_product_adsorbed_eV": {"r²SCAN+rVV10": -0.85, "rev-vdW-DF2": -0.67, "optB88-vdW": -0.64, "spread": "0.21 eV (25%)"}, "reaction_energy_with_the_by_product_in_the_gas_eV": {"r²SCAN+rVV10": 1.66, "rev-vdW-DF2": 1.42, "optB88-vdW": 1.28, "spread": "0.38 eV (23%)"}, "vibrations": "calculated", "log10_rate_per_molecule_per_second": {"r²SCAN+rVV10": [-13.0, -6.9, -3.9], "rev-vdW-DF2": [-8.2, -4.3, -1.9], "optB88-vdW": [-6.3, -3.0, -0.9], "spread": [6.7, 3.9, 3.0]}, "notes_on_the_results": {"doubts": ["Its saddle is very loose, or another motion's.", "The layer is crowded, in that its weakest molecule gains 1.3 eV less than a lone one in r²SCAN+rVV10. Any one molecule's loss can relieve that, so a fast loss may only thin the layer."]}}}, "SiO₂": {"no_layer": "No layer was built, since by r²SCAN+rVV10 the whole molecule leaves within a second even at 100 °C, and no reaction that was found would leave a lasting product within an hour at 1 kPa and up to 400 °C."}}, "precursor_on_a_full_layer": {"Ru(0001)": {"cell": "1.57 nm², with 157 atoms in the slab and its layer, 2×2 k-points and a cutoff of 540 eV", "not_searched": ["No attack on the inhibitor was searched, since none of the usual sorts suits it and this precursor."], "whole_molecule": {"shortest_distances_Å": {"its O to an inhibitor's H": 2.5}, "height_of_its_Ru_above_the_undisturbed_layer's_highest_heavy_atom_Å": 2.6, "bader_charge_of_the_bound_molecule_e": -0.03, "binding_energy_eV": {"r²SCAN+rVV10": -0.61, "rev-vdW-DF2": -0.47, "optB88-vdW": -0.68, "spread": "0.21 eV (34%)"}, "vibrations": "estimated", "desorption": {"log10_prefactor_per_second_at_250_C": 17.6, "log10_rate_constant_per_second": {"r²SCAN+rVV10": [11.6, 12.8, "at once"], "rev-vdW-DF2": ["at once", "at once", "at once"], "optB88-vdW": [10.8, 12.1, 13.0]}}}, "other_reactions": [{"equation": "Ru(tmm)(CO)₃ → C₇H₅O₃Ru* + H*, by C–H scission", "doubts": ["Some of these results are doubtful; see the notes after them."], "r²SCAN+rVV10": {"reaction_energy_eV": 0.63}, "notes_on_the_results": {"doubts": ["The search moved inhibitors by up to 1.6 Å across the face, and the energies include that. No barrier to those moves was calculated, so the layer may block more than this shows."]}}]}}, "precursor_on_a_layer_with_one_molecule_missing": {"Ru(0001)": {"cell": "1.57 nm², with 138 atoms in the slab and its layer, 2×2 k-points and a cutoff of 540 eV", "not_searched": ["No further reaction was searched, since in the learned potential the precursor reacts freely with the face itself."], "whole_molecule": {"shortest_distances_Å": {"its C to the face's Ru": 2.2}, "height_of_its_Ru_above_the_undisturbed_layer's_highest_heavy_atom_Å": 0.9, "bader_charge_of_the_bound_molecule_e": -0.34, "binding_energy_eV": {"r²SCAN+rVV10": -1.03, "rev-vdW-DF2": -0.73, "optB88-vdW": -0.77, "spread": "0.30 eV (29%)"}, "vibrations": "estimated", "desorption": {"log10_prefactor_per_second_at_250_C": 17.7, "log10_rate_constant_per_second": {"r²SCAN+rVV10": [5.5, 7.9, 9.4], "rev-vdW-DF2": [9.1, 10.8, 11.9], "optB88-vdW": [8.7, 10.4, 11.5], "spread": [3.6, 2.9, 2.5]}}}, "fastest_reaction_by_r²SCAN+rVV10_at_250_C": {"equation": "Ru(tmm)(CO)₃ → Ru(tmm)(CO)₂* + CO*", "sort": "scission of its Ru–CO bond", "lengths_at_its_top_Å": {"Ru–C, parting": 2.88}, "reaction_energy_eV": {"r²SCAN+rVV10": -4.43, "rev-vdW-DF2": -3.82, "optB88-vdW": -3.64, "spread": "0.79 eV (18%)"}, "vibrations": "estimated"}, "other_reactions": [{"equation": "Ru(tmm)(CO)₃ → its products* (Ru–C parted)", "doubts": ["Some of these results are doubtful; see the notes after them."], "r²SCAN+rVV10": {"reaction_energy_eV": -4.27}, "notes_on_the_results": {"doubts": ["No barrier was found.", "That nothing hinders its way from the gas is the learned potential's finding alone."]}}]}}, "comparison": {"about": "These are calculated steps on ideal slabs, and no forecast of whether or where a film grows, even where the methods agree. A rule that we built on such steps called 22 of 50 published cases of selective deposition rightly (44%), where always saying “no selectivity” gets 25. What follows comes from the same states as the rates above. The precursor's uptake is how often an empty site gains it for at least a second. Where the bound molecule stays that long, every collision is assumed to count, less any that a calculated saddle before that state turns back. Otherwise it's the collisions times the chance of its likeliest reaction that leaves its central atom there. It has a range where a product can fall back or carry that atom off, or where the whole molecule, if it ignored its neighbours, would fill most sites but leaves within a second, as the further step that uses that state up takes a second or no time. Where r²SCAN+rVV10 has a by-product leave within that second, its calculated exit is the further step, and gives no range. By our own criterion the inhibitor stays where a lone molecule takes the layer's form within 100 s at 100 Pa, and then can't return to the gas within a second. A form that loses an H to a metal, or an acidic one to a bare metallic nitride's N or a metal's adsorbed O (whose hop to the metal is assumed), stays instead unless it's over 0.2 eV uphill in free energy, with that H adsorbed or gone as H₂ at 0.1 Pa, and always where we lack the H's energy. The layer is then taken to be complete, unless heat removes one of its molecules, or takes one over the top of a scission on a metal (other than a β hydrogen's), within a second, which may only thin it, and the precursor then has no rate. Nor has it where a form that wouldn't last crosses such a top, or loses one of two fragments other than H, sooner than it returns to the gas. Otherwise, where no form stays the surface is taken to be clean, though a few molecules may still break there, and where only another form does, whose layer wasn't calculated, the precursor has no rate. A layer is full by our own cut-off on what a further molecule gains, and a missing molecule's site is as it was before the inhibitor came. Further bonds, cross-links and reactions of a molecule's leftover ligands are left out, and only a few sorts of loss were searched. A form that has given off a by-product is assumed not to return, though on a hydroxylated oxide it might, by taking a neighbouring OH's proton.", "the_inhibitor's_fate": {"Ru(0001)": {"note": "These leave out its decomposition, which has no calculated rate.", "r²SCAN+rVV10": ["stays unless it decomposes", "stays unless it decomposes", "stays unless it decomposes"], "rev-vdW-DF2": ["stays unless it decomposes", "stays unless it decomposes", "stays unless it decomposes"], "optB88-vdW": ["stays unless it decomposes", "stays unless it decomposes", "stays unless it decomposes"]}, "SiO₂": {"r²SCAN+rVV10": ["doesn't stay", "doesn't stay", "doesn't stay"], "rev-vdW-DF2": ["doesn't stay", "doesn't stay", "doesn't stay"], "optB88-vdW": ["doesn't stay", "doesn't stay", "doesn't stay"], "HSE06-D3(BJ)": ["doesn't stay", "doesn't stay", "doesn't stay"], "ωB97M-V": ["doesn't stay", "doesn't stay", "doesn't stay"]}}, "log10_of_the_precursor's_uptake_on_Ru(0001)_over_that_on_SiO₂": {"without the inhibitor": {"r²SCAN+rVV10": [7.6, 8.0, "7.0 to 9.6"], "rev-vdW-DF2": [8.5, "7.9 to 9.6", "7.5 to 11.0"], "optB88-vdW": [4.5, "4.7 to 6.4", "4.8 to 8.3"], "spread": [4.0, 3.3, 2.7]}}, "at_250_C": {"the inhibitor": "By r²SCAN+rVV10, on Ru(0001) the inhibitor stays unless it decomposes, and on SiO₂ it doesn't stay. On Ru(0001) no rate is given for the layer's loss by heat. The film's own surface is like Ru(0001), so in this model further doses of the inhibitor would fare on the film as they do there.", "without the inhibitor": "By r²SCAN+rVV10, on Ru(0001) the precursor binds by 4.2 eV and stays, and is assumed to be taken up at every collision, which is an upper limit, as any barrier on its way in is left out. On Ru(0001) its bound state already has a bond far longer than in the gas, and so is partly reacted. On SiO₂ the precursor is taken up by reacting (O–H* + Ru(tmm)(CO)₃ → O–Ru(CO)₃(tmm·H)*), at about 10^-4 s⁻¹. Its calculated uptake is at least tenfold faster on Ru(0001) by all 3 methods."}}, "run_times": {"about": "Measured hours of all the calculations that this pair draws on, most of which other records share. A card is a GPU.", "programs": ["dft", "dft", "PET-MAD-S 1.6.0", "simple-dftd3 1.7"], "r²SCAN+rVV10": {"core_hours": 1766.71}, "rev-vdW-DF2": {"core_hours": 183.92}, "optB88-vdW": {"core_hours": 218.12}, "HSE06-D3(BJ)": {"core_hours": 1.27, "card_hours": 0.06}, "ωB97M-V": {"core_hours": 4.69, "card_hours": 0.14}, "searches, and other runs": {"core_hours": 397.48, "card_hours": 0.18}}}